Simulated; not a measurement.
{"step": "CN* → C* + N*", "face": "C54-TiSi₂(111)", "about": "Part of a network of reactions for the thermal atomic layer deposition of TiSi2 on itself. The slab was cut from the crystal at rev-vdW-DF2's lattice (a = 4.805, b = 8.267, c = 8.541 Å), and is 6.9 Å thick, with its lowest 42% of atoms held and Si outermost. In rev-vdW-DF2 it had the lowest surface energy of 26 endings of 9 low-index faces that aren't polar, each in its smallest cell, at chemical potentials midway between those of the film's equilibria with its two neighbouring solids. In rev-vdW-DF2's tests of this slab with Cl, CO and an adatom, a finer k-mesh than the energies' moved an energy of adsorption by up to 0.01 eV (1.1%), a wider cell (where the site was the same) by 0.006 eV (0.5%), and more held layers by 0.04 eV (3.5%), where the percentages are of those energies' mean size. The film is taken to be this form of the crystal, though it may grow in another, or be amorphous.", "method": "Plane-wave PAW DFT in our DFT code. rev-vdW-DF2 made the structures and vibrations, from starts that learned potentials proposed, and r²SCAN+rVV10, optB88-vdW and RPBE are single points on those structures. optB88-vdW is close kin to rev-vdW-DF2, so their agreement shows little, and RPBE has no dispersion, so it binds large fragments too weakly. A star marks what is adsorbed. Each fragment is alone in its cell on a clean face, where a film that grows is crowded and rough. Energies are electronic, with no zero-point energy unless they say so. The slab is Ti24Si48, with its lowest 30 atoms held, in a cell of 1.36 nm² by 20 Å, with a dipole correction. Its k-mesh is 2×2 shifted for structures and 3×3 for energies, which are extrapolated from a Gaussian smearing of 0.2 eV. Each energy had a search for lower electronic states. rev-vdW-DF2's also tested for a magnet, and the other methods have spin only where it found one. Wavenumbers are with the slab held still, so by the reduced mass the stretch of a bond to one of its atoms is too low, by up to about half where that atom is much the lighter. Reactants and products are each at their lowest found, and apart, from runs that aren't among those timed here. Atoms count as bonded within 1.22 times the sum of their covalent radii plus 0.1 Å, and hollows of different stacking aren't told apart.", "search": "The learned potential PET-MAD began 18 scans and 40 guesses with the bonds half made, and refined the lowest, which it also tried at 24 other places. Another learned potential climbed from 32 copies of the lowest tops. DFT tried 4 of the lowest paths, and a lower one may exist. Moves between sites and conformers are taken to be faster than the step. One calculator jumped between all these structures, which is the likely cause of any warning on its trajectory's energy.", "known_errors": ["Against 15 barriers of small molecules on Ru, Rh, Ir and NiAl, derived from measurements (three are those of functionals that match molecular beams, one of them RPBE), the mean absolute error was 0.41 eV (46% of the mean size) in rev-vdW-DF2, 0.50 (55%) in r²SCAN+rVV10, 0.35 (39%) in optB88-vdW and 0.16 (18%) in RPBE. On average rev-vdW-DF2 put the 7 from the gas 0.56 eV (77%) too low, the 5 splittings on the surface 0.29 eV (31%) too low and the 3 recombinations 0.28 eV (22%) too high. In rev-vdW-DF2, 29 differences between them of over 0.2 eV (0.87 on average) were 58% off, and 86% had the right sign. So rev-vdW-DF2 missed our pass mark (0.2 eV and 25%, with differences under 50% off and 85% right in sign). RPBE met it. Trends between faces are barely tested. No measured case had a halogen, a precursor or a large ligand, or was on Mo or a silicide.", "A random 162 steps were searched again on PET-MAD alone, about three times as hard and from another seed. In rev-vdW-DF2 its top was over 0.1 eV lower (about 14% of a typical barrier) in 24, and that much higher in 11. Only 10 of the lower ones were converged saddles that lead to the products, and those were at most 0.5 eV lower.", "As a test of the program alone, VASP made r²SCAN+rVV10 single points on the same structures for 1099 steps of smaller fragments without spin. Its barriers differed from our DFT code's by a mean 0.004 eV (0.6% of their mean size), and by at most 0.03."], "outcome": "The top is a saddle that was converged on DFT's forces, with a negative curvature along its mode. DFT relaxations from its two sides gave the structures before and after it. Those could stop at 0.05 eV/Å, so either may be a shelf and no true minimum.", "top_above_the_reactants_eV": {"rev-vdW-DF2": 1.05, "r²SCAN+rVV10": 1.07, "optB88-vdW": 0.98, "RPBE": 1.05, "range": "0.09 eV, 9% of their mean size (0.09 eV without RPBE)"}, "reaction_energy_eV": {"rev-vdW-DF2": -1.22, "r²SCAN+rVV10": -1.33, "optB88-vdW": -1.31, "RPBE": -1.11, "range": "0.22 eV, 18% of their mean size (0.11 eV without RPBE)", "signs": "agree"}, "rates": {"about": "By transition-state theory, at kT/h over the highest in free energy of the top and the two sides, with no tunnelling, diffusion or count of equivalent paths. Where two fragments meet, a constant is per site, and is to be multiplied by both coverages. The adsorbate's atoms vibrate harmonically on a rigid slab, with imaginary modes and those under 50 cm⁻¹ raised to that, which understates the entropy of what is loosely bound.", "°C": [200, 300, 400], "forward": {"rev-vdW-DF2_zero_point_change_to_the_top_eV": -0.07, "rev-vdW-DF2_prefactor_over_the_top_at_300_°C_per_s": "9.3e+12", "log10_rate_constant_per_s": {"rev-vdW-DF2": [2.5, 4.4, 5.7], "r²SCAN+rVV10": [2.3, 4.2, 5.6], "optB88-vdW": [3.2, 5.0, 6.2], "RPBE": [2.4, 4.3, 5.7], "range": [0.9, 0.8, 0.6], "range_without_RPBE": [0.9, 0.8, 0.6]}}, "backward": {"rev-vdW-DF2_zero_point_change_to_the_top_eV": -0.05, "rev-vdW-DF2_prefactor_over_the_top_at_300_°C_per_s": "1.2e+13", "log10_rate_constant_per_s": {"rev-vdW-DF2": [-10.6, -6.4, -3.5], "r²SCAN+rVV10": [-11.9, -7.5, -4.4], "optB88-vdW": [-10.8, -6.6, -3.6], "RPBE": [-9.5, -5.5, -2.7], "range": [2.4, 2.0, 1.7], "range_without_RPBE": [1.3, 1.1, 0.9]}}}, "in_rev-vdW-DF2": {"apart": {"CN*": "C to 2 Ti; N to 1 Si and 1 Ti", "C*": "C to 3 Si and 2 Ti", "N*": "N to 2 Si and 2 Ti"}, "along_the_path": {"before": {"eV_against_the_top_on_the_structures_mesh": -0.57, "parting_C1–N2_Å": 1.32, "bonded": "C to 2 Si and 2 Ti; N to 1 Si and 1 Ti"}, "top": {"eV_against_the_top_on_the_structures_mesh": 0.0, "parting_C1–N2_Å": 1.78, "bonded": "C to 2 Si and 2 Ti; N to 2 Si and 1 Ti"}, "after": {"eV_against_the_top_on_the_structures_mesh": -1.43, "parting_C1–N2_Å": 2.65, "bonded": "C to 2 Si and 2 Ti; N to 2 Si and 1 Ti"}}, "at_the_top": {"bonds_to_the_slab_Å": {"C1–Si(s)": [1.86, 1.87], "C1–Ti(s)": [2.13, 2.26], "N2–Si(s)": [1.82, 2.0], "N2–Ti(s)": [2.04]}, "own_bonds_Å": {"C1–N2": 1.78}, "bader_charge_e": -3.15, "bader_charges_e": {"C1": -1.65, "N2": -1.49}, "work_function_eV": {"clean": 4.68, "with_it": 4.74}, "d_band_centre_of_the_bonded_atoms_when_clean_eV": 1.08, "largest_move_of_a_slab_atom_Å": 0.77, "wavenumbers_cm-1": "334i 293 344 416 491 763", "structure_Å": "C1 0.00 0.00 0.07; N2 -1.44 0.94 0.55; Ti(s) 1.29 0.44 -1.73; Ti(s) -1.80 -0.30 -1.03; Si(s) 0.16 -1.80 -0.40; Si(s) 0.14 1.82 0.40; Si(s) -2.64 2.00 -0.63"}}, "notes_on_the_results": {"doubts": ["CN* moves an atom of the slab by 0.82 Å, so it doesn't simply lie on the face as that was cut.", "C* moves an atom of the slab by 1.31 Å, so it doesn't simply lie on the face as that was cut.", "The top moves an atom of the slab by 0.77 Å, so it doesn't simply lie on the face as that was cut."]}, "run_times": ["a search for a fragment's poses with the learned potential PET-MAD (74 atoms): 132 s on 16 vCPUs (AMD EPYC).", "a search for a step's saddles with the learned potential PET-MAD (74 atoms): 982 s on 16 vCPUs (AMD EPYC).", "rev-vdW-DF2 search for a saddle and its ends in our DFT code, with the learned potential PET-MAD choosing the steps, 2 runs (74 atoms): 261 to 593 s each on 16 vCPUs (AMD EPYC).", "rev-vdW-DF2 relaxation of a slab in our DFT code (72 atoms): 25 s on 16 vCPUs (AMD EPYC).", "rev-vdW-DF2 single point on a slab in our DFT code, with a search for lower electronic states, 3 runs (72 to 74 atoms): 29 to 251 s each on 16 vCPUs (AMD EPYC).", "r²SCAN+rVV10 single point on a slab in our DFT code, with a search for lower electronic states, 2 runs (72 to 74 atoms): 90 to 179 s each on 16 vCPUs (AMD EPYC).", "optB88-vdW single point on a slab in our DFT code, with a search for lower electronic states, 2 runs (72 to 74 atoms): 30 to 48 s each on 16 vCPUs (AMD EPYC).", "RPBE single point on a slab in our DFT code, with a search for lower electronic states, 2 runs (72 to 74 atoms): 27 to 40 s each on 16 vCPUs (AMD EPYC).", "searches for saddles and their ends with a learned potential, and not DFT (74 atoms): 6 s on one shared H100.", "rev-vdW-DF2 force constants of an adsorbate by finite differences in our DFT code (74 atoms): 190 s on 16 vCPUs (AMD EPYC)."]}